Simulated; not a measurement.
{"material": "amorphous SiO₂/largely crystalline HfO₂ with an oxide layer of 75% Ho and 25% Ba", "family": "dipole layers between amorphous silica and largely crystalline hafnia", "design": {"dopant": "Ba", "codopant": "Ho", "share": 75}, "added_cations_1e14_per_cm2": {"Ba": 1.81, "Ho": 5.44}, "method": "Learned potentials made this structure. NEP89 quenched the two films, and PET-MAD relaxed them, and then, with every mass set to 25 u, melted the middle of the stack at 5000 K, held it at 3200 K for 4.5 ps, cooled it to 1400 K in 9 ps and then to 100 K, and relaxed it. r²SCAN in our DFT code at 500 eV (PAW, Γ point, dipole correction) then relaxed it for up to 12 steps, towards 0.12 eV/Å. Atoms tagged 0 stayed where the potentials put them, and those tagged 2 moved as one body. The undoped stacks' and crystalline oxides' values were calculated beforehand in our DFT code, with the same PAW files. A threshold shift is the vacuum step of a blank, which is the same stack with a layer of HfO₂, less this stack's. The learned potential is poor for open 4f shells, so it melted Y in place of Ho, and only the DFT relaxation tells the two apart. There Ho is trivalent, with its 4f electrons held in the core, so their levels are left out of the gap.", "check_against_measurements": "This method missed its check: for six elements, differences between mean shifts were 0.32 V off, where 0.25 was allowed and predicting no change gives 0.44. That supports a large change's direction, and not its size. The other quantities are unchecked. No measured shift was compared for Ba. No measured shift was compared for Ho.", "limits": "There is no silicon channel, gate metal or fixed charge, and the layer was put at the interface by hand. The potentials have no explicit long-range electrostatics. PET-MAD's energies favour large dipoles more than r²SCAN's do, so it probably exaggerates differences between layers. The slab's free faces can set its gap. The melt's height is fixed by an assumed volume for each oxide, which the added thickness mostly repeats.", "note": "This is one small glass. Its step scatters from glass to glass by 0.6 to 1.2 V, depending on the layer, so only the mean of many is a prediction. A state's shares are as our DFT code divides it among the atoms, and another division would give other shares.", "caution": "Some of these results are doubtful; see the notes after them.", "zero_of_the_shifts": "The blank only adds HfO₂ to HfO₂, which should shift nothing, yet its vacuum step lies 0.26 ± 0.05 V from that of the stack with no layer, for an unknown cause. So the zero of these shifts is unsure by about that much, and those from the blank were mostly more negative than the measured ones.", "threshold_shift_of_all_cells_V": {"mean": -0.553, "standard_error": 0.078, "cells": 128, "mean_from_the_stack_with_no_layer": -0.289}, "r2SCAN": {"vacuum_step_hafnia_less_silica_eV": -1.71, "slab_gap_eV": 3.944, "highest_filled_state_shares": {"O": 0.93, "Si": 0.05, "Hf": 0.0, "Ho": 0.0, "Ba": 0.03}, "lowest_empty_state_shares": {"O": 0.42, "Si": 0.0, "Hf": 0.58, "Ho": 0.01, "Ba": 0.0}, "threshold_shift_V": 0.42, "largest_force_left_eV_per_angstrom": 0.111, "dopants": {"Ba": {"effective_coordination_number": 5.77, "oxygen_bond_angstrom": 2.764, "share_of_its_oxygens_on_Si": 0.83, "share_of_its_oxygens_on_Hf": 0.25}, "Ho": {"effective_coordination_number": 5.4, "oxygen_bond_angstrom": 2.256, "share_of_its_oxygens_on_Si": 0.43, "share_of_its_oxygens_on_Hf": 0.71}}, "Si_O_Si_bridges": 41, "oxygens_on_one_Si": 14, "O_O_bonds": 0}, "structure_from_the_learned_potentials": {"cell_angstrom": [10.5, 10.5, 30.0], "elements": "O Si O Si O O O Si Si Si Si O O O O O O O Si O O O O O O O O Si Si O O O Si Si Si Si O O O O O Si O Si Si O O Si O O O Si Si Si O O Si O O O O O O O O O O Si Si O O Si O O O Hf Hf O O O O Hf Hf O O Hf O O O Hf Hf O Hf O O O O O O Hf Hf Hf O Hf Hf O O O O O O O O O Hf Hf Hf O O O O Hf Hf O O O Hf O O Hf O Hf Hf O Hf O O O O Hf O O O O Ho O Ba Ho Ba O O O O O Ho Ho O Ho O O Ho O O", "tags": "0001110010001000011100110010001011000011000011100001111111001111101111101221112211222212211111211122221112111111111222212222221111212121221222221111111111111111111", "positions_angstrom": [[5.39, 8.342, 6.12], [2.246, 3.444, 6.204], [2.34, 6.485, 8.188], [10.242, 9.471, 12.174], [9.057, 5.283, 10.951], [3.237, 10.486, 11.348], [1.194, 2.421, 5.486], [0.856, 8.887, 6.702], [7.748, 4.491, 10.379], [4.861, 2.137, 6.818], [2.404, 6.354, 6.559], [0.125, 1.775, 7.811], [9.692, 9.417, 10.628], [1.341, 10.381, 6.265], [5.27, 7.155, 8.435], [6.27, 3.005, 6.83], [5.158, 4.375, 8.678], [3.368, 3.767, 10.415], [1.964, 1.045, 11.373], [7.198, 8.994, 16.004], [3.773, 2.955, 5.911], [7.704, 4.504, 8.714], [6.811, 1.866, 12.777], [5.261, 0.011, 16.541], [3.962, 6.274, 6.19], [1.108, 8.76, 8.3], [2.506, 8.09, 10.353], [6.443, 4.4, 7.683], [5.823, 9.786, 6.733], [7.312, 9.922, 6.145], [5.528, 2.289, 10.578], [1.628, 7.661, 5.964], [5.628, 8.893, 16.511], [8.704, 4.909, 15.289], [0.986, 2.712, 8.791], [5.941, 8.342, 9.291], [6.418, 5.698, 6.691], [5.719, 9.681, 8.362], [0.797, 0.259, 12.149], [9.036, 9.76, 13.195], [4.353, 1.982, 8.369], [0.433, 1.247, 6.308], [5.031, 0.62, 6.26], [8.786, 10.09, 6.697], [7.159, 2.624, 14.184], [5.07, 8.569, 10.662], [0.458, 8.113, 12.722], [1.553, 7.498, 9.201], [9.752, 8.802, 6.434], [9.444, 0.815, 5.845], [1.853, 4.984, 5.868], [2.593, 3.979, 11.842], [0.072, 5.142, 10.472], [3.585, 8.845, 11.292], [7.525, 1.463, 15.227], [2.402, 2.36, 12.325], [6.979, 1.825, 11.146], [8.076, 2.909, 10.715], [0.121, 3.906, 9.438], [8.699, 10.322, 8.313], [7.508, 8.362, 9.667], [3.555, 8.2, 12.772], [4.677, 7.892, 15.658], [0.413, 6.593, 9.86], [1.562, 1.695, 9.95], [2.088, 3.343, 7.802], [1.137, 4.736, 11.642], [8.354, 9.777, 9.805], [4.587, 3.119, 9.539], [7.439, 0.368, 10.61], [6.477, 5.047, 11.139], [5.295, 6.881, 6.833], [6.316, 7.247, 20.879], [7.802, 0.49, 24.51], [7.473, 9.24, 22.696], [5.394, 5.643, 20.065], [7.785, 0.34, 16.806], [1.155, 7.535, 20.842], [10.242, 0.495, 24.459], [4.945, 9.247, 22.5], [7.229, 0.034, 18.682], [4.205, 2.628, 20.542], [1.111, 3.99, 22.985], [2.551, 3.989, 24.512], [4.992, 7.495, 24.458], [8.947, 5.741, 24.085], [6.257, 0.709, 20.948], [7.801, 3.99, 24.514], [2.224, 2.24, 22.697], [0.38, 2.267, 20.121], [8.74, 6.123, 20.577], [8.565, 6.335, 14.58], [9.063, 4.191, 18.15], [2.538, 2.087, 19.562], [2.552, 0.49, 24.511], [8.32, 3.77, 14.149], [3.9, 10.156, 19.707], [2.173, 5.602, 18.188], [7.474, 2.242, 22.698], [3.696, 5.74, 24.086], [3.697, 9.239, 24.085], [6.361, 3.992, 22.987], [5.284, 2.292, 18.879], [1.851, 5.674, 20.103], [9.934, 9.586, 20.43], [2.224, 9.24, 22.697], [1.068, 3.989, 20.925], [4.999, 5.418, 18.049], [2.826, 5.908, 15.705], [8.935, 3.337, 20.064], [0.621, 9.377, 18.845], [6.098, 3.817, 20.845], [9.181, 0.868, 20.13], [7.768, 2.471, 17.82], [7.402, 1.914, 19.788], [1.11, 0.491, 22.986], [8.947, 2.241, 24.087], [10.242, 3.996, 24.456], [10.196, 2.248, 22.501], [10.178, 5.645, 19.314], [7.802, 7.49, 24.511], [1.111, 7.491, 22.983], [8.947, 9.24, 24.086], [2.551, 7.489, 24.509], [10.195, 9.25, 22.5], [10.195, 5.749, 22.5], [2.476, 8.831, 19.777], [2.639, 8.508, 17.765], [1.077, 0.336, 20.905], [3.734, 6.837, 17.267], [2.224, 5.739, 22.697], [1.019, 9.474, 16.802], [6.361, 7.491, 22.985], [8.73, 8.034, 20.28], [6.36, 0.49, 22.985], [3.627, 4.52, 20.416], [7.474, 5.74, 22.699], [10.242, 7.496, 24.456], [0.821, 8.102, 15.421], [3.696, 2.24, 24.087], [4.946, 2.246, 22.503], [4.991, 3.995, 24.458], [4.992, 0.492, 24.458], [4.945, 5.749, 22.502], [1.787, 4.141, 16.702], [5.789, 3.324, 14.733], [3.982, 1.293, 14.34], [5.757, 3.624, 17.002], [5.693, 5.938, 13.21], [5.449, 8.229, 17.993], [3.595, 7.109, 19.863], [7.684, 4.78, 16.574], [10.107, 4.588, 16.113], [3.26, 4.914, 12.953], [3.602, 1.02, 17.841], [2.056, 7.013, 13.795], [2.148, 0.447, 16.283], [5.919, 9.245, 19.958], [3.622, 2.872, 16.59], [7.481, 5.402, 19.269], [9.177, 8.398, 14.779], [0.287, 3.016, 18.224], [9.584, 10.053, 16.5]]}, "structure_after_r2SCAN": {"cell_angstrom": [10.5, 10.5, 30.0], "elements": "O Si O Si O O O Si Si Si Si O O O O O O O Si O O O O O O O O Si Si O O O Si Si Si Si O O O O O Si O Si Si O O Si O O O Si Si Si O O Si O O O O O O O O O O Si Si O O Si O O O Hf Hf O O O O Hf Hf O O Hf O O O Hf Hf O Hf O O O O O O Hf Hf Hf O Hf Hf O O O O O O O O O Hf Hf Hf O O O O Hf Hf O O O Hf O O Hf O Hf Hf O Hf O O O O Hf O O O O Ho O Ba Ho Ba O O O O O Ho Ho O Ho O O Ho O O", "tags": "0001110010001000011100110010001011000011000011100001111111001111101111101221112211222212211111211122221112111111111222212222221111212121221222221111111111111111111", "positions_angstrom": [[5.39, 8.342, 6.12], [2.246, 3.444, 6.204], [2.34, 6.485, 8.188], [10.26, 9.471, 12.1], [9.066, 5.254, 10.959], [3.254, 10.469, 11.356], [1.194, 2.421, 5.486], [0.856, 8.887, 6.702], [7.773, 4.453, 10.364], [4.861, 2.137, 6.818], [2.404, 6.354, 6.559], [0.125, 1.775, 7.811], [9.717, 9.39, 10.563], [1.341, 10.381, 6.265], [5.27, 7.155, 8.435], [6.27, 3.005, 6.83], [5.158, 4.375, 8.678], [3.366, 3.736, 10.376], [1.977, 1.038, 11.357], [7.67, 8.848, 15.739], [3.773, 2.955, 5.911], [7.704, 4.504, 8.714], [6.952, 1.784, 12.686], [5.647, -0.242, 16.212], [3.962, 6.274, 6.19], [1.108, 8.76, 8.3], [2.517, 8.087, 10.34], [6.443, 4.4, 7.683], [5.823, 9.786, 6.733], [7.312, 9.922, 6.145], [5.544, 2.26, 10.572], [1.628, 7.661, 5.964], [6.111, 8.682, 16.227], [9.27, 4.68, 14.937], [0.986, 2.712, 8.791], [5.941, 8.342, 9.291], [6.418, 5.698, 6.691], [5.719, 9.681, 8.362], [0.784, 0.268, 12.087], [9.062, 9.709, 13.138], [4.353, 1.982, 8.369], [0.433, 1.247, 6.308], [5.031, 0.62, 6.26], [8.786, 10.09, 6.697], [7.409, 2.7, 13.959], [5.082, 8.569, 10.667], [0.496, 8.123, 12.642], [1.553, 7.498, 9.201], [9.752, 8.802, 6.434], [9.444, 0.815, 5.845], [1.853, 4.984, 5.868], [2.611, 3.932, 11.803], [0.078, 5.137, 10.475], [3.589, 8.828, 11.286], [7.359, 1.643, 15.196], [2.432, 2.335, 12.31], [7.028, 1.789, 11.051], [8.128, 2.856, 10.608], [0.121, 3.906, 9.438], [8.699, 10.322, 8.313], [7.511, 8.323, 9.651], [3.557, 8.149, 12.747], [5.238, 7.628, 15.367], [0.419, 6.591, 9.871], [1.586, 1.692, 9.933], [2.088, 3.343, 7.802], [1.168, 4.739, 11.636], [8.362, 9.732, 9.775], [4.608, 3.109, 9.532], [7.424, 0.307, 10.561], [6.491, 4.941, 11.129], [5.295, 6.881, 6.833], [6.795, 7.089, 20.488], [8.34, 0.3, 24.114], [8.012, 9.05, 22.301], [5.953, 5.466, 19.647], [8.177, 0.275, 16.463], [1.688, 7.352, 20.456], [10.781, 0.305, 24.063], [5.484, 9.056, 22.104], [7.721, -0.138, 18.301], [4.74, 2.43, 20.142], [1.65, 3.8, 22.589], [3.089, 3.798, 24.116], [5.53, 7.304, 24.063], [9.486, 5.55, 23.689], [6.777, 0.542, 20.564], [8.34, 3.8, 24.118], [2.763, 2.05, 22.302], [0.925, 2.077, 19.736], [9.317, 5.891, 20.203], [9.222, 6.105, 14.231], [9.636, 3.996, 17.773], [3.066, 1.9, 19.182], [3.09, 0.299, 24.116], [8.841, 3.468, 13.884], [4.404, 9.975, 19.331], [2.724, 5.314, 17.828], [8.012, 2.051, 22.302], [4.235, 5.549, 23.69], [4.236, 9.048, 23.689], [6.9, 3.801, 22.591], [5.802, 2.107, 18.475], [2.401, 5.479, 19.721], [10.407, 9.409, 20.062], [2.762, 9.05, 22.301], [1.622, 3.79, 20.539], [5.523, 5.242, 17.658], [3.198, 5.833, 15.398], [9.506, 3.202, 19.73], [1.068, 9.219, 18.465], [6.67, 3.601, 20.44], [9.685, 0.707, 19.792], [8.358, 2.303, 17.526], [7.936, 1.798, 19.47], [1.649, 0.3, 22.59], [9.486, 2.05, 23.691], [10.781, 3.805, 24.06], [10.735, 2.057, 22.105], [10.74, 5.464, 18.924], [8.341, 7.3, 24.115], [1.65, 7.3, 22.588], [9.485, 9.05, 23.69], [3.09, 7.298, 24.114], [10.734, 9.059, 22.104], [10.734, 5.559, 22.104], [2.953, 8.675, 19.375], [3.1, 8.383, 17.373], [1.609, 0.109, 20.503], [4.186, 6.668, 16.965], [2.762, 5.548, 22.301], [1.412, 9.4, 16.465], [6.9, 7.3, 22.59], [9.27, 7.81, 19.942], [6.899, 0.299, 22.589], [4.197, 4.331, 20.037], [8.013, 5.549, 22.303], [10.781, 7.305, 24.06], [1.119, 7.921, 15.237], [4.235, 2.049, 23.691], [5.485, 2.056, 22.107], [5.53, 3.804, 24.062], [5.531, 0.301, 24.062], [5.484, 5.558, 22.106], [2.336, 3.94, 16.287], [6.213, 3.71, 14.367], [4.449, 1.126, 14.015], [6.295, 3.458, 16.624], [5.689, 6.04, 13.142], [5.935, 8.039, 17.71], [4.067, 6.92, 19.406], [8.271, 4.595, 16.242], [10.683, 4.337, 15.724], [3.314, 4.86, 12.88], [4.108, 0.845, 17.463], [2.094, 6.804, 13.594], [2.606, 0.327, 15.946], [6.406, 9.089, 19.599], [4.176, 2.682, 16.197], [8.024, 5.22, 18.909], [9.52, 8.209, 14.567], [0.836, 2.816, 17.848], [10.006, 10.065, 16.128]]}, "notes_on_the_results": {"known_limit": "Where our DFT code holds a lanthanide's 4f shell in the core, it uses pslibrary's PAW files with an added f projector. That projector was set by agreement with VASP, so a repeat in VASP isn't wholly independent. "}, "run_times": ["melt and quench of 2 cells with the learned potential PET-MAD, 64 runs (163 atoms): 2,783 to 5,676 s each on 4 vCPUs (AMD EPYC, Intel Xeon).", "r²SCAN relaxation in our DFT code, 128 runs (163 atoms): 131 to 1,271 s each on 16 vCPUs (AMD EPYC, Intel Xeon).", "HSE06 single point in our DFT code, 4 runs (163 atoms): 660 to 1,453 s each on 16 vCPUs (Intel Xeon)."]}